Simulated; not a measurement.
{"formula": "RuIr3O8", "space_group": "Immm", "property": "dilute substitutional solute", "of": {"solute": "Ta"}, "method": {"name": "r²SCAN supercell, relaxed in a fixed cell and corrected for its strain", "program": "dft", "known_error": "In pure non-magnetic metals, plain r²SCAN missed 22 measured heats of solution by 0.13 eV on average and up to 0.5, 32 changes of volume by 0.6 Å³ and up to 3.8, with transition metals' the worst, and 18 bindings with a vacancy by 0.07 eV and up to 0.2, and all three heats at saturation were 0.3 to 0.7 eV too high; no compound was checked; no magnet was checked in this functional."}, "notes": ["One atom of Ta took the place of one of Ir or Ru or O in a ferromagnetic supercell of 96 atoms that repeats every 11.0 Å, and the atoms were relaxed in the fixed cell. Each of six unlike sites was calculated.", "No site between the atoms was calculated. Each relaxation kept its starting symmetry, so a lower form with less would have been missed. Zero-point motion and the entropy of vibrations are left out.", "An element's sites are numbered in the order in which the structure lists them.", "The values leave out spin–orbit coupling.", "The remaining notes are on the crystal's structure and ground state.", "Without a U, r²SCAN can turn an insulating oxide or halide with moments into a metal.", "The magnetic orders were compared without spin–orbit coupling, which is strong on Ru, and can change which is lowest.", "r²SCAN can give a metal moments that are too large, or that the real one lacks, and can choose the wrong order."], "structure": {"cell": {"a": 6.301, "b": 6.342, "c": 6.346}, "sites": [["Ru", "2a", 0, 0, 0], ["Ir", "2b", 0, 0.5, 0.5], ["Ir", "4f", 0.2509, 0.5, 0], ["O", "4i", 0, 0, 0.3077], ["O", "4j", 0.5, 0, 0.3081], ["O", "8n", 0.2493, 0.1918, 0]], "relaxed_in": "r²SCAN", "starting_structure": "an ordered model of a disordered alloy, made by putting other elements into a structure from the Materials Project or the Crystallography Open Database and relaxing it with the learned potential PET-OMat"}, "values": {"replaces": "Ir", "site": ["Ir", "2b", 0, 0.5, 0.5], "heat_of_solution_from_its_element_eV": -7.14, "chemical_potential_of_the_replaced_atom_for_that_heat_from_its_element_eV": -0.65, "heat_of_solution_at_saturation_eV": 0.77, "change_of_volume_Å3_per_solute_atom": 3.9}, "ground_state": {"method": "r²SCAN", "program": "dft", "energy_above_hull_meV_per_atom": 0, "magnetic_order": "ferromagnetic"}, "notes_on_the_results": {"notes": ["Its heat of solution on Ir1 is −7.14 eV, counted from bcc Ta (space group Im-3m), so dissolving it gives off heat. That is for the growth of the host that favours the solute most, with a chemical potential, counted from the element at 0 K, of −0.65 eV for Ir, in equilibrium with O₂ gas at 1000 K and 1 bar and solid RuIrO₄ from OQMD. It would be −7.06 eV on Ru, −7.04 eV on Ir2, 5.64 eV on O3, 6.78 eV on O2 and 6.78 eV on O1, in the growth that favours each. So those differences aren't site preferences. In a growth in which the host is poorest in Ir, the Ta prefers the site of Ir1 to that of Ru by 0.09 eV. In a growth in which the host is poorest in Ru, the Ta prefers the site of Ir1 to that of Ru by 0.07 eV. In a growth in which the host is poorest in O, the Ta prefers the site of Ir1 to that of Ru by 0.09 eV. At saturation the heat on Ir1 is 0.77 eV, with chemical potentials, counted from the elements at 0 K, of −7.25 eV for Ta and 0.00 eV for Ir, in equilibrium with elemental Ir, solid RuIrO₄ from OQMD and solid Ta₂O₅ (structure by analogy). That heat depends on how stable solid RuIrO₄ and solid Ta₂O₅ really are, for which only a predicted structure was used. The higher that is, the less dissolves.", "Relaxing moves the nearest atoms: 6 O by under 0.01 Å on average. By the cell's stress and the host's bulk modulus, each atom of Ta would swell the crystal by 3.9 Å³, or 36% of a mean atom's volume. The Ta has next to no moment. It changes the crystal's net moment by +0.06 μB."]}, "run_times": {"this_property": ["Choice of a supercell: 3 s on 16 vCPUs (AMD EPYC).", "r²SCAN single point, 17 runs (spin-polarised): from 22 s (12 atoms, 1,536 k-points) to 7.0 min (96 atoms, 192 k-points) on 16 vCPUs (AMD EPYC), summing to 49 min.", "r²SCAN single point, 4 runs (96 atoms, 192 k-points, spin-polarised): 7.5 to 12 min each on 32 vCPUs (AMD EPYC), summing to 38 min.", "r²SCAN relaxation in a fixed cell, 12 runs (96 atoms, 3×3×3 k-mesh, spin-polarised): from 1.7 min (4 steps) to 10 min (12 steps) on 16 vCPUs (AMD EPYC), summing to 54 min.", "Together these used 48 vCPU-hours.", "Its runs, timed or not, include those on the perfect crystal, but not any shared ones behind its elements' energies and its competing phases."]}}